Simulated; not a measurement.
{"formula": "MgCdGe2As4", "space_group": "I-4", "property": "point defect", "of": {"defect": "Al on Mg's site"}, "method": {"name": "HSE06 supercell at one k-point, with the atoms held where r²SCAN+rVV10 left them after a search in PBEsol, and corrected for its size", "program": "VASP 6.6.1, with our DFT code for the band gap and the permittivities, and pydefect 0.10.1 for the correction", "known_error": "Twenty donors' levels were 0.13 eV from measured ones on average, but the eight deeper than 0.1 eV were 0.3 off and the worst 1.2."}, "notes": ["Charges from +1 to −1 were calculated, in a supercell of 48 atoms whose images lie 10.9 Å apart. There, at one mean-value k-point, away from Γ, VASP relaxed ten defect structures with PBEsol, and then, with r²SCAN+rVV10, the best at each charge that the defect held. A relaxation stops, often at its first step in the second functional, once it is predicted to gain under 4 meV more in the first or 8 meV in the second, and that gain is counted. One that runs out of steps may have up to 50 meV left. The size correction (after Kumagai and Oba) uses a static permittivity of 13.7 to 13.9 by axis.", "Only the nearest neighbours are listed, so longer bonds may be left out.", "A shallow level's depth isn't the hybrid's own, since the model takes its mass and permittivity from the study in r²SCAN."], "caution": "Some of these results are doubtful; see the notes after them.", "structure": {"cell": {"a": 5.949, "c": 11.142}, "sites": [["Mg", "2a", 0, 0, 0], ["Cd", "2c", 0, 0.5, 0.25], ["Ge", "2b", 0, 0, 0.5], ["Ge", "2d", 0, 0.5, 0.75], ["As", "8g", 0.2232, 0.2532, 0.6232]], "relaxed_in": "r²SCAN+rVV10", "starting_structure": "a calculated one from the Open Quantum Materials Database"}, "values": {"host_band_gap_eV": 1.11, "stable_charges": [1, 0], "further_charges_may_be_stable": true, "transition_levels": [{"charges": "+1/0", "above_valence_band_eV": 1.11, "below_conduction_band_eV": 0.0, "kind": "shallow donor"}]}, "ground_state": {"method": "r²SCAN+rVV10", "program": "our DFT code", "energy_above_hull_meV_per_atom": 6, "magnetic_order": "none"}, "notes_on_the_results": {"notes": ["VASP then ran HSE06 on two of the defect's structures and on the perfect cell, with the atoms held. Those are the states that were stable in r²SCAN or might become so, and the hybrid hasn't tested any other charge. The valence-band top is the perfect cell's highest level, moved by r²SCAN's step from its k-point to the true top, and the gap of 1.1 eV is HSE06's by our DFT code.", "As the Fermi level rises through the gap, the defect's charge goes from +1 to 0. (+1/0) is shallow: no deeper state of its electron was found, and a hydrogen-like model with a calculated band mass of 0.091 free-electron masses binds it by under 0.01 eV. No negative state was found to be stable in the gap.", "Counting from the valence-band top, the study from r²SCAN+rVV10's energies, in the same gap, has (+1/0) shallow, under 0.01 eV from the conduction-band bottom by a hydrogen-like model.", "At a charge of +1, it has 4 As at 2.51 Å, where Mg had 4 As at 2.60 Å.", "At a charge of −1 the extra electrons spread widely from each of the search's usual starting structures that settled in PBEsol, whose conduction band lies too low. So three distorted starting structures were relaxed again at a k-point where that band lies 0.17 eV higher. The lowest structure that kept those electrons localised gave no such state back at the usual k-point, with its atoms held. A DX centre isn't ruled out.", "The remaining notes are on the crystal's structure and ground state.", "At its size, the gap in r²SCAN+rVV10 is typically 20 to 40% too narrow, by our tests, and can be under half the real one."]}, "run_times": {"this_property": ["Our DFT code, r²SCAN single point, 2 runs (8 atoms): 10 s (4×4×4 k-mesh) and 13 s (200 k-points) on 4 vCPUs.", "Our DFT code, r²SCAN single point with band energies, 3 runs (8 atoms): from 9 s (128 k-points, bands at 3 k-points) to 23 s (128 k-points, bands at 97 k-points) on 4 vCPUs, summing to 45 s.", "Our DFT code, HSE06 single point with band energies (8 atoms, 75 k-points, bands at 2 k-points): 60 s on 16 vCPUs (AMD EPYC).", "Our DFT code, r²SCAN DFPT Γ-point phonons, permittivity and Born charges with their ground state (8 atoms, 200 k-points, further k-points of its own for the field's response): 2.7 min on 16 vCPUs (AMD EPYC).", "pydefect, finite-size charge corrections, 11 runs: 2 to 3 s each on 4 vCPUs (AMD EPYC), summing to 32 s.", "Its runs, timed or not, include those on the perfect crystal, and the semilocal search for the defect's structures."]}}